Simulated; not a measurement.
{"formula": "MgCr2S4", "space_group": "Fd-3m", "property": "electric field gradients and quadrupole couplings", "method": {"name": "r²SCAN", "program": "dft", "known_error": "In our tests on 74 crystals, none a known magnet or with a U, 83 quadrupole couplings lay typically 10% from the measured ones, but small ones can be far off, and in four salts with nearly degenerate d orbitals Fe's Mössbauer splittings were mostly 1.6 to 3 times too large."}, "notes": ["The gradients are for atoms at rest. Vzz is the tensor's principal value of largest size. A coupling is the size of eQVzz/h, for the isotope's tabulated quadrupole moment Q (Stone, IAEA, INDC(NDS)-0833, 2021).", "The gradients are those of the magnetic state, whose order, uneven filling of the orbitals or slight distortion can give a site a gradient or an asymmetry that the structure's symmetry forbids. Where it makes a site's atoms differ, the largest is given. An NQR line leaves out the hyperfine field of that order, which would split it.", "The remaining notes are on the crystal's structure and ground state.", "r²SCAN can choose the wrong magnetic order, or give one to a crystal that really has none."], "caution": "The crystal's structure or ground state is in some doubt; see the notes after the results.", "values": {"sites": {"Mg": {"Vzz_1e21_V_per_m2": 0.0}, "Cr": {"Vzz_1e21_V_per_m2": -1.06, "asymmetry": 0.0, "isotope": "53Cr", "quadrupole_coupling_size_MHz": 3.86, "highest_NQR_line_MHz": 1.93}, "S": {"Vzz_1e21_V_per_m2": -0.79, "asymmetry": 0.0, "Vzz_axis": "along ⟨111⟩ (towards a neighbouring Mg)", "isotope": "33S", "quadrupole_coupling_size_MHz": 1.33, "highest_NQR_line_MHz": 0.665}}}, "structure": {"origin_choice": 2, "cell": {"a": 10.179}, "sites": [["Mg", "8a", 0.125, 0.125, 0.125], ["Cr", "16d", 0.5, 0.5, 0.5], ["S", "32e", 0.2626, 0.2626, 0.2626]], "relaxed_in": "r²SCAN", "starting_structure": "a calculated one from the Materials Project"}, "ground_state": {"method": "r²SCAN", "program": "dft", "energy_above_hull_meV_per_atom": 0, "magnetic_order": "ferromagnetic"}, "notes_on_the_results": {"notes": ["Among the atoms of S, Vzz lies along 4 different directions.", "By Löwdin's projections, S's p orbital along the axis of Vzz holds 1.68 electrons, and the two across it 1.62 each on average. These counts move charge from anions to cations, so they compare only between sites with like neighbours, and to about 0.03 electron. In our tests an imbalance of under 0.2 electron followed the gradient poorly.", "The remaining notes are on the crystal's structure and ground state.", "Without a U, the gap in r²SCAN of a compound with moments on an open d shell can be several times too narrow."]}, "run_times": {"this_property": ["r²SCAN single point with electric field gradients (14 atoms, 6×6×6 k-mesh, spin-polarised): 24 s on 4 vCPUs (AMD EPYC).", "r²SCAN single point (14 atoms, 6×6×6 k-mesh, spin-polarised): 34 s on 4 vCPUs (AMD EPYC).", "Together these used 3.9 vCPU-minutes."]}}